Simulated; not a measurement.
{"formula": "Fe6Co", "space_group": "R-3", "property": "orbital make-up of the electronic states", "method": {"name": "r²SCAN, with Löwdin's projections of the states", "program": "our DFT code", "known_error": "In our tests on 61 crystals, our DFT code and VASP agreed within 0.05 eV on a centre and 1 point on a share nine times in ten, but another choice of orbitals often changes a share by 10 to 60% of itself, and typically moves a centre by 0.1 eV, or by 0.3 for an early metal's d and 0.7 for a metal's p."}, "notes": ["Our DFT code projects the states on free atoms' orbitals, made orthogonal by Löwdin's method, and our own script averages over energy, so counts and shares are approximate.", "A shell's centre is the mean energy of the middle 80% of its filled states, over all its element's atoms, and its marks are the means around their 10% and 90% points. Its count includes its share of the bonds, so a formally empty shell has one too.", "Energies are from the Fermi level, and states are counted down to −12 eV. A shell may have gaps between its marks, so its centre is a mean and needn't be a level. Weight in a distant band can pull a mark far out, and the centre too.", "Densities of states are of both spins, and are converged to about 5%, except beside narrow peaks and in dips. Those at the Fermi level are averaged over about 0.1 eV, so beside a steep edge they take in its tail.", "The rest of the states lies in shells that aren't named, such as most elements' outer s, or in no orbital, as between the atoms. Most metals' empty p shells aren't projected on, so their neighbours' counts and shares take in part of that weight.", "The remaining notes are on the crystal's structure and ground state.", "r²SCAN puts the magnetic metals Cr, Fe and Co too low in energy beside many of their compounds, so one that has been made can seem unstable, most of all where that element is among its competing phases.", "r²SCAN can give a metal moments that are too large, or that the real one lacks, and can choose the wrong order."], "caution": "The crystal's structure or ground state is in some doubt; see the notes after the results.", "values": {"filled_shells": {"Fe 3d": {"electrons_per_atom": 6.8, "centre_eV": -2.37, "lower_mark_eV": -4.5, "upper_mark_eV": -0.7}, "Co 3d": {"electrons_per_atom": 7.7, "centre_eV": -2.68, "lower_mark_eV": -4.6, "upper_mark_eV": -1.1}}, "states_at_the_fermi_level_per_eV_per_atom": 0.64, "mean_states_per_eV_per_atom_in_ranges_from_the_fermi_level": {"−1.5 to 0 eV": 1.36, "−0.3 to 0 eV": 0.7, "0 to 0.3 eV": 0.44, "0 to 1.5 eV": 0.53}, "shares_at_the_fermi_level_percent": {"Fe 3d": 82, "Co 3d": 6, "the rest": 12}, "states_at_the_fermi_level_per_eV_per_atom_of_its_element": {"Fe 3d": 0.61, "Co 3d": 0.29}}, "structure": {"cell": {"a": 10.631, "c": 2.483}, "sites": [["Fe", "18f", 0.0476, 0.2372, 0.6741], ["Co", "3a", 0, 0, 0]], "relaxed_in": "r²SCAN", "starting_structure": "a calculated one from the Alexandria database"}, "ground_state": {"method": "r²SCAN", "program": "our DFT code", "energy_above_hull_meV_per_atom": 19, "magnetic_order": "ferromagnetic"}, "notes_on_the_results": {"notes": ["Within 1.5 eV of the Fermi level the density of states, per eV and atom and averaged over about 0.1 eV, is highest (1.87) at −1.20 eV. It stays above half of that from −2.83 to −0.43 eV, which reaches beyond those 1.5 eV. Within 1.5 eV of the Fermi level it is lowest (0.34) at +0.35 eV.", "The remaining notes are on the crystal's structure and ground state.", "Another structure of this formula, one from Alexandria in space group R-3m, lies 11 meV per atom below the crystal."]}, "run_times": {"this_property": ["Our DFT code, r²SCAN single point with density of states (7 atoms, 15×15×15 k-mesh, 27×27×27 k-mesh for the density of states, spin-polarised): 3.9 min on 16 vCPUs (AMD EPYC)."]}}